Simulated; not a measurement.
{"material": "amorphous Si₆₄Ba₃₆ oxide", "nominal_atomic_percent": {"Ba": 13.64, "O": 62.12, "Si": 24.24}, "how_its_cells_were_made": "The learned potential PET-MAD-S 1.6 cooled 6 melts of about 99 atoms (starting temperature 3900 to 4400 K) at 86 to 97 K/ps, with its pressure corrected to DFT's, to 45% of their starting temperature, and then to 300 K in a few ps. VASP, in r²SCAN+rVV10 without spin, then relaxed each glass's atoms and volume at 0 K. Springs kept the hot anions from pairing. So fast a quench leaves more disorder than a real glass has, and the composition may really crystallise or unmix.", "cell": "Number 2 of 6. One cell's values scatter about the glass's.", "atoms_in_the_cell": {"Ba": 13, "O": 61, "Si": 24}, "structure": {"method": "A learned potential's quench, last relaxed in r²SCAN+rVV10 by our DFT code.", "cubic_cell_side_angstrom": 11.697, "positions_angstrom": {"Ba": [[0.25, 8.47, 1.22], [2.88, 6.91, 4.23], [8.16, 10.59, 6.99], [3.7, 0.51, 1.67], [6.61, 5.45, 6.6], [8.97, 5.34, 11.31], [4.14, 7.91, 8.52], [7.26, 1.48, 10.97], [3.57, 11.61, 9.55], [0.72, 10.5, 6.54], [10.03, 7.47, 5.0], [1.84, 3.54, 7.8], [5.93, 3.84, 1.8]], "O": [[6.88, 10.25, 3.04], [10.61, 11.59, 10.48], [10.39, 0.04, 7.81], [3.56, 2.23, 4.24], [9.45, 2.86, 10.61], [9.05, 5.36, 6.89], [6.11, 2.9, 4.39], [2.65, 10.18, 0.26], [8.72, 0.14, 2.21], [10.08, 9.55, 3.19], [0.15, 3.85, 11.07], [4.43, 8.22, 11.48], [9.66, 10.01, 0.62], [0.64, 7.89, 8.53], [3.34, 10.2, 7.21], [10.07, 6.66, 9.01], [7.13, 2.08, 6.62], [10.56, 6.28, 1.26], [4.96, 0.56, 6.57], [5.96, 5.92, 8.96], [11.28, 11.55, 2.02], [0.36, 6.71, 3.35], [2.6, 3.74, 0.44], [0.64, 4.44, 1.95], [5.57, 8.07, 3.78], [10.13, 8.81, 7.4], [7.48, 8.25, 5.67], [6.89, 8.37, 10.54], [6.59, 8.13, 1.43], [5.43, 10.0, 5.49], [4.36, 4.76, 4.41], [8.46, 3.58, 2.0], [8.29, 10.5, 10.01], [10.78, 4.2, 8.73], [5.64, 1.78, 8.83], [1.36, 1.01, 3.52], [4.7, 3.12, 6.57], [0.85, 1.96, 1.16], [10.25, 4.81, 3.52], [10.66, 2.24, 3.05], [6.02, 6.12, 11.63], [11.58, 5.9, 6.96], [2.79, 2.39, 9.82], [4.25, 4.55, 10.38], [6.23, 1.06, 2.14], [3.2, 11.4, 4.83], [4.96, 7.44, 6.19], [1.12, 7.97, 5.91], [10.48, 8.94, 10.14], [2.67, 7.92, 1.77], [7.5, 0.61, 4.48], [11.68, 1.92, 9.26], [6.83, 3.97, 10.77], [4.57, 9.72, 1.97], [2.45, 6.17, 7.47], [5.85, 10.86, 11.02], [1.74, 1.53, 6.16], [4.66, 2.25, 0.07], [6.16, 9.91, 8.53], [1.07, 11.25, 8.9], [8.71, 2.99, 4.62]], "Si": [[1.04, 3.52, 0.7], [7.42, 2.13, 5.01], [5.97, 7.73, 11.69], [9.49, 3.39, 3.21], [10.85, 3.1, 9.96], [9.73, 10.28, 10.72], [11.31, 5.59, 2.5], [5.78, 5.07, 10.29], [5.92, 9.07, 2.57], [6.69, 9.95, 10.03], [10.27, 5.47, 7.86], [7.25, 0.13, 2.91], [3.48, 8.99, 0.92], [2.41, 1.17, 4.79], [11.36, 0.31, 9.05], [5.92, 8.43, 5.38], [1.11, 7.0, 7.19], [4.59, 3.3, 4.92], [4.21, 10.9, 6.08], [0.13, 1.31, 2.47], [9.87, 10.7, 2.12], [10.72, 8.15, 8.72], [5.6, 1.87, 7.28], [3.61, 3.15, 10.95]]}}, "density": {"method": "The volume that VASP's r²SCAN+rVV10 gave after the learned potential's quench.", "known_error": "It was 4% from the measured density (root mean square) in 45 oxide glasses and dense films.", "g_per_cm3": 3.56}, "thermal_conductivity": {"method": "Calculated by the harmonic theory of Allen and Feldman, in r²SCAN+rVV10 without spin, by our plane-wave PAW DFT code. That relaxed the cell's atoms again at its volume, to 0.003 eV/Å, and found its force constants by perturbation theory, at 500 eV and Γ. They were interpolated to 4×4×4 wavevectors, with the long-ranged forces of the Born charges. A mode's diffusivity sums its couplings to the others by the heat flux, and we gave that sum's delta function a Gaussian's standard deviation of 1.3 meV, which is four spacings of the lower half of the modes. The modes have Bose–Einstein statistics, and the structure is frozen at every temperature. Anharmonicity, the long free paths of sound waves, any electrons' heat and a film's interfaces are left out.", "known_error": "It usually reads low, and it failed its check on films. For about 55 bulk oxide glasses at room temperature, it gave a median 0.8 of the measured value, and 0.65 to 1.1 for eight in ten. About a quarter of those were measured as diffusivities, which we multiplied by our own heat capacities. For 19 oxide and nitride films the median was 0.8 too, but that range was 0.5 to 1.6, and it predicted the changes between one laboratory's films no better than assuming none. In–Zn and In–Ga–Zn oxides read 0.45 to 0.75, and no oxide of Hf or Zr could be checked. Other temperatures are nearly unchecked, and the cold values can be much lower still, as Si₃N₄'s was at 100 K.", "at_300_k_w_per_m_k": 0.51, "along_x_y_and_z_at_300_k_w_per_m_k": [0.576, 0.526, 0.428], "by_temperature_w_per_m_k": {"100 K": 0.304, "150 K": 0.383, "200 K": 0.438, "250 K": 0.479, "300 K": 0.51, "400 K": 0.554, "500 K": 0.581, "600 K": 0.6}}, "dielectric_response": {"method": "Perturbation theory in r²SCAN+rVV10 by our DFT code, on a shifted 2×2×2 mesh, with the ions' part from the harmonic modes at Γ. One soft mode can dominate that part in a cell.", "known_error": "These weren't themselves checked against measurements. In 356 oxide cells both constants were a median 2% above those of a method in VASP, whose static constant erred by about 25% against measured oxides. That one was 1.6 to 1.8 times too high for five of nine films with much La or Zr, and only 0.4 to 0.6 of the four highest measured constants, those of Nb₂O₅, SrTa₂O₆, LaLuO₃ and a bismuth borate.", "electronic_dielectric_constant": 2.56, "static_dielectric_constant": 7.4, "mean_born_charges_e": {"Ba": 2.58, "O": -1.76, "Si": 3.08}}, "run_times": ["r²SCAN+rVV10 relaxation, perturbation theory with a field and Allen–Feldman sums in our DFT code (98 atoms): 424 s on 16 vCPUs (AMD EPYC)."]}